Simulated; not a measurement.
{"formula": "Ti2NiPd9", "space_group": "P4/mmm", "property": "plasma frequency and Fermi velocity", "method": {"name": "r²SCAN", "program": "The DFT code and BoltzTraP2 26.3.1", "known_error": "In our tests on 28 metals, its plasma frequencies missed the measured ones by 13% in the median and were mostly too high, most of all in the magnets Fe and FeSn, at 1.7 and 2.6 times the measured."}, "notes": ["BoltzTraP2 interpolated the bands from 1865 irreducible k-points. The sums over the Fermi surface are at 300 K, without spin–orbit coupling, averaged over magnetic domains. The plasma frequency is Drude's, unscreened. All electrons are taken to have one mean free path λ, which isn't calculated. Correlations that make electrons heavier are left out.", "These are the figures of the magnetic order that is given, and can change much with that order.", "The remaining notes are on the crystal's structure and ground state.", "r²SCAN can give a metal moments that are too large, or that the real one lacks, and can choose the wrong order."], "structure": {"cell": {"a": 3.89, "c": 11.581}, "sites": [["Ti", "2g", 0, 0, 0.3263], ["Ni", "1a", 0, 0, 0], ["Pd", "1c", 0.5, 0.5, 0], ["Pd", "2e", 0, 0.5, 0.5], ["Pd", "2h", 0.5, 0.5, 0.3342], ["Pd", "4i", 0, 0.5, 0.1679]], "relaxed_in": "r²SCAN", "starting_structure": "a calculated one from the Alexandria database"}, "values": {"plasma_frequency_eV": 2.78, "rms_fermi_velocity_1e5_m_per_s": 2.82, "resistivity_times_mean_free_path_1e-16_ohm_m2": 20.6, "lowest_plasma_frequency_eV": 2.35, "highest_plasma_frequency_eV": 2.98, "resistivity_times_mean_free_path_along_best_axis_1e-16_ohm_m2": 18.2, "resistivity_times_mean_free_path_along_worst_axis_1e-16_ohm_m2": 27.6}, "ground_state": {"method": "r²SCAN", "program": "dft", "energy_above_hull_meV_per_atom": 29, "magnetic_order": "antiferromagnetic"}, "notes_on_the_results": {"notes": ["The plasma frequency is 2.98 eV in the ab plane and 2.35 along c, with a root mean square of 2.78. On their own k-mesh, these sums have 0.54 states per eV and atom at the Fermi level.", "The resistivity times λ is 18.2 × 10⁻¹⁶ Ω m² in the ab plane and 27.6 along c, with a harmonic mean of 20.6."]}, "run_times": {"this_property": ["r²SCAN single point with band energies, 25 runs (24 atoms, 320 k-points, spin-polarised): from 82 s (bands at 49 k-points) to 3.1 min (bands at 160 k-points) on 16 vCPUs, summing to 58 min.", "BoltzTraP2, band interpolation and Boltzmann transport, 5 runs (24 atoms, 26 bands): from 6 s (49 irreducible k-points) to 29 s (1,865 irreducible k-points) on 4 vCPUs, summing to 55 s.", "Together these used 15 vCPU-hours."]}}